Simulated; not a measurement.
{"material": "amorphous Si₇₉B₁₃Mg₈ oxynitride with 59% N", "nominal_atomic_percent": {"B": 5.34, "Mg": 3.29, "N": 34.74, "O": 24.14, "Si": 32.48}, "how_its_cells_were_made": "The learned potential PET-MAD-S 1.6 cooled 6 melts of about 100 atoms (starting temperature 4000 to 4200 K) at 110 to 120 K/ps, with its pressure corrected to DFT's, to 45% of their starting temperature, and then to 300 K in a few ps. VASP, in r²SCAN+rVV10 without spin, then relaxed each glass's atoms and volume at 0 K. Springs kept the hot anions from pairing. So fast a quench leaves more disorder than a real glass has, and the composition may really crystallise or unmix.", "cell": "Number 3 of 6. One cell's values scatter about the glass's.", "atoms_in_the_cell": {"B": 5, "Mg": 3, "N": 35, "O": 24, "Si": 33}, "structure": {"method": "A learned potential's quench, last relaxed in r²SCAN+rVV10 by our DFT code.", "cubic_cell_side_angstrom": 10.416, "positions_angstrom": {"B": [[6.77, 9.37, 6.16], [8.09, 7.29, 7.14], [4.81, 2.07, 6.84], [5.86, 7.12, 6.03], [2.98, 0.35, 6.36]], "Mg": [[7.03, 8.25, 9.12], [8.98, 9.88, 0.95], [4.77, 4.13, 10.36]], "N": [[3.36, 5.42, 7.98], [6.51, 9.73, 7.49], [6.18, 8.01, 0.49], [5.85, 2.64, 1.11], [0.92, 3.98, 7.38], [7.07, 0.06, 1.95], [8.57, 1.84, 0.62], [2.54, 8.42, 0.79], [0.92, 6.71, 9.34], [7.63, 1.72, 8.36], [10.37, 1.74, 8.87], [7.1, 7.85, 6.1], [0.16, 8.25, 4.83], [4.49, 7.63, 5.55], [3.19, 8.19, 8.26], [4.81, 2.44, 3.84], [3.97, 3.56, 6.41], [3.03, 0.19, 10.09], [2.43, 9.55, 5.71], [6.15, 2.25, 6.16], [4.85, 1.62, 8.27], [2.3, 0.75, 7.6], [9.55, 7.74, 7.32], [0.53, 0.7, 4.3], [6.34, 0.21, 10.11], [1.54, 5.53, 1.62], [6.64, 10.25, 4.81], [5.94, 4.36, 8.59], [8.61, 1.6, 3.37], [7.7, 6.48, 8.21], [3.29, 3.31, 1.51], [2.64, 2.98, 8.97], [0.61, 2.63, 2.25], [4.15, 0.98, 5.95], [8.4, 3.99, 6.92]], "O": [[5.79, 5.8, 6.35], [8.76, 9.2, 3.19], [0.84, 9.35, 8.97], [4.62, 9.9, 1.84], [0.49, 7.9, 2.25], [5.42, 7.24, 2.94], [10.22, 3.27, 5.0], [8.74, 1.46, 5.97], [0.01, 10.22, 6.71], [8.98, 8.62, 9.85], [10.17, 5.7, 5.64], [2.34, 3.82, 3.97], [8.84, 4.09, 2.31], [8.5, 3.98, 9.46], [2.52, 0.47, 2.52], [2.82, 7.25, 3.35], [6.97, 5.67, 1.56], [4.41, 5.23, 4.22], [0.5, 4.05, 10.16], [0.21, 0.09, 1.52], [9.43, 6.06, 0.67], [8.89, 6.58, 3.21], [4.49, 5.85, 0.78], [1.76, 7.07, 6.65]], "Si": [[1.92, 3.85, 2.32], [9.98, 4.22, 6.28], [10.1, 7.97, 8.92], [3.31, 1.39, 8.88], [8.51, 5.61, 1.94], [3.17, 8.24, 6.45], [6.9, 1.4, 0.85], [0.97, 0.95, 2.61], [0.5, 5.58, 0.25], [7.74, 0.05, 3.48], [4.95, 4.9, 7.39], [5.69, 6.68, 1.38], [0.14, 7.17, 6.1], [5.96, 9.54, 0.99], [2.64, 3.93, 7.49], [0.94, 3.13, 8.93], [2.48, 9.05, 9.59], [5.52, 1.21, 4.96], [0.68, 0.41, 8.02], [2.32, 6.68, 8.29], [9.76, 7.93, 3.38], [0.78, 9.79, 5.31], [3.12, 10.0, 1.31], [9.29, 2.57, 2.06], [3.86, 3.74, 4.59], [7.58, 4.81, 8.33], [9.67, 1.79, 4.7], [8.76, 2.35, 9.42], [4.27, 6.83, 3.98], [7.7, 2.41, 6.79], [6.27, 0.67, 8.47], [4.61, 2.64, 2.17], [1.95, 7.2, 1.97]]}}, "density": {"method": "The volume that VASP's r²SCAN+rVV10 gave after the learned potential's quench.", "known_error": "It was 4% from the measured density (root mean square) in 45 oxide glasses and dense films.", "g_per_cm3": 2.83}, "thermal_conductivity": {"method": "Calculated by the harmonic theory of Allen and Feldman, in r²SCAN+rVV10 without spin, by our plane-wave PAW DFT code. That relaxed the cell's atoms again at its volume, to 0.003 eV/Å, and found its force constants by perturbation theory, at 500 eV and Γ. They were interpolated to 4×4×4 wavevectors, with the long-ranged forces of the Born charges. A mode's diffusivity sums its couplings to the others by the heat flux, and we gave that sum's delta function a Gaussian's standard deviation of 1.7 meV, which is four spacings of the lower half of the modes. The modes have Bose–Einstein statistics, and the structure is frozen at every temperature. Anharmonicity, the long free paths of sound waves, any electrons' heat and a film's interfaces are left out.", "known_error": "It usually reads low, and it failed its check on films. For about 55 bulk oxide glasses at room temperature, it gave a median 0.8 of the measured value, and 0.65 to 1.1 for eight in ten. About a quarter of those were measured as diffusivities, which we multiplied by our own heat capacities. For 19 oxide and nitride films the median was 0.8 too, but that range was 0.5 to 1.6, and it predicted the changes between one laboratory's films no better than assuming none. In–Zn and In–Ga–Zn oxides read 0.45 to 0.75, and no oxide of Hf or Zr could be checked. Other temperatures are nearly unchecked, and the cold values can be much lower still, as Si₃N₄'s was at 100 K.", "cautions": ["Some of these results are doubtful; see the notes after them."], "at_300_k_w_per_m_k": 1.2, "along_x_y_and_z_at_300_k_w_per_m_k": [1.27, 1.26, 1.09], "by_temperature_w_per_m_k": {"100 K": 0.468, "150 K": 0.736, "200 K": 0.938, "250 K": 1.09, "300 K": 1.2, "400 K": 1.36, "500 K": 1.46, "600 K": 1.52}, "notes_on_the_results": {"cautions": ["In this cell, halving or doubling the Gaussian changes the value at 100 K by 14%."]}}, "dielectric_response": {"method": "Perturbation theory in r²SCAN+rVV10 by our DFT code, on a shifted 2×2×2 mesh, with the ions' part from the harmonic modes at Γ. One soft mode can dominate that part in a cell.", "known_error": "These weren't themselves checked against measurements. In 356 oxide cells both constants were a median 2% above those of a method in VASP, whose static constant erred by about 25% against measured oxides. That one was 1.6 to 1.8 times too high for five of nine films with much La or Zr, and only 0.4 to 0.6 of the four highest measured constants, those of Nb₂O₅, SrTa₂O₆, LaLuO₃ and a bismuth borate.", "electronic_dielectric_constant": 3.39, "static_dielectric_constant": 7.19, "mean_born_charges_e": {"B": 2.04, "Mg": 2.11, "N": -2.25, "O": -1.9, "Si": 3.27}}, "run_times": ["r²SCAN+rVV10 relaxation, perturbation theory with a field and Allen–Feldman sums in our DFT code (100 atoms): 332 s on 16 vCPUs (AMD EPYC)."]}